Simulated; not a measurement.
{"formula": "Ba4In5Bi6", "space_group": "Cmc2_1", "property": "electric field gradients and quadrupole couplings", "method": {"name": "r²SCAN+rVV10", "program": "dft", "known_error": "In our tests on 74 crystals, 83 quadrupole couplings of various elements lay typically 10% from the measured ones, and within 25% four times in five, though small ones can be far off."}, "notes": ["The gradients are for atoms at rest. Vzz is the tensor's principal value of largest size. A coupling is the size of eQVzz/h, for the isotope's tabulated quadrupole moment Q (Stone, IAEA, INDC(NDS)-0833, 2021, and for Bi arXiv:2503.19488). A site's number counts its element's sites in the structure's order. The gradients are calculated with harder PAW data than usual, which can change the gradients at elements other than Bi by about a tenth.", "Spin–orbit coupling is left out, which can move the gradients at and beside In and Bi. In our tests it moved some heavy elements' by next to nothing, and Bi's in Bi₂Se₃ by over half."], "caution": "Some of these results are doubtful; see the notes after them.", "values": {"sites": {"Ba1": {"Vzz_1e21_V_per_m2": 2.42, "asymmetry": 0.58, "isotope": "137Ba", "quadrupole_coupling_size_MHz": 13.8, "highest_NQR_line_MHz": 7.28}, "Ba2": {"Vzz_1e21_V_per_m2": 5.74, "asymmetry": 0.55, "isotope": "137Ba", "quadrupole_coupling_size_MHz": 32.7, "highest_NQR_line_MHz": 17.2}, "Ba3": {"Vzz_1e21_V_per_m2": -2.74, "asymmetry": 0.46, "isotope": "137Ba", "quadrupole_coupling_size_MHz": 15.6, "highest_NQR_line_MHz": 8.07}, "Ba4": {"Vzz_1e21_V_per_m2": 1.81, "asymmetry": 0.22, "isotope": "137Ba", "quadrupole_coupling_size_MHz": 10.3, "highest_NQR_line_MHz": 5.2}, "In1": {"Vzz_1e21_V_per_m2": 8.57, "asymmetry": 0.24, "isotope": "115In", "quadrupole_coupling_size_MHz": 160, "highest_NQR_line_MHz": 26.5}, "In2": {"Vzz_1e21_V_per_m2": -4.61, "asymmetry": 0.17, "isotope": "115In", "quadrupole_coupling_size_MHz": 86.0, "highest_NQR_line_MHz": 14.3}, "In3": {"Vzz_1e21_V_per_m2": -5.99, "asymmetry": 0.6, "isotope": "115In", "quadrupole_coupling_size_MHz": 112, "highest_NQR_line_MHz": 18.1}, "In4": {"Vzz_1e21_V_per_m2": -3.52, "asymmetry": 0.32, "isotope": "115In", "quadrupole_coupling_size_MHz": 65.7, "highest_NQR_line_MHz": 10.9}, "In5": {"Vzz_1e21_V_per_m2": 8.83, "asymmetry": 0.47, "isotope": "115In", "quadrupole_coupling_size_MHz": 165, "highest_NQR_line_MHz": 27.0}, "Bi1": {"Vzz_1e21_V_per_m2": -67.1, "asymmetry": 0.79, "Vzz_axis": "at 78° to its shortest bond (to In)", "isotope": "209Bi", "quadrupole_coupling_size_MHz": 685, "highest_NQR_line_MHz": 108}, "Bi2": {"Vzz_1e21_V_per_m2": 20.0, "asymmetry": 0.69, "Vzz_axis": "along a", "isotope": "209Bi", "quadrupole_coupling_size_MHz": 204, "highest_NQR_line_MHz": 32.6}, "Bi3": {"Vzz_1e21_V_per_m2": -11.0, "asymmetry": 0.48, "Vzz_axis": "at 23° to its shortest bond (to In)", "isotope": "209Bi", "quadrupole_coupling_size_MHz": 112, "highest_NQR_line_MHz": 18.4}, "Bi4": {"Vzz_1e21_V_per_m2": -17.8, "asymmetry": 0.37, "Vzz_axis": "towards a neighbouring In", "isotope": "209Bi", "quadrupole_coupling_size_MHz": 182, "highest_NQR_line_MHz": 29.9}, "Bi5": {"Vzz_1e21_V_per_m2": 67.4, "asymmetry": 0.48, "Vzz_axis": "at 27° to its shortest bond (to In)", "isotope": "209Bi", "quadrupole_coupling_size_MHz": 688, "highest_NQR_line_MHz": 112}, "Bi6": {"Vzz_1e21_V_per_m2": 62.7, "asymmetry": 0.93, "Vzz_axis": "at 18° to its shortest bond (to In)", "isotope": "209Bi", "quadrupole_coupling_size_MHz": 640, "highest_NQR_line_MHz": 98.8}}}, "structure": {"cell": {"a": 5.339, "b": 23.28, "c": 17.614}, "sites": [["Ba", "4a", 0, 0.024, 0], ["Ba", "4a", 0, 0.0331, 0.2661], ["Ba", "4a", 0, 0.1709, 0.8064], ["Ba", "4a", 0, 0.1687, 0.4538], ["In", "4a", 0, 0.1541, 0.1255], ["In", "4a", 0, 0.321, 0.1314], ["In", "4a", 0, 0.3408, 0.7793], ["In", "4a", 0, 0.3355, 0.4798], ["In", "4a", 0, 0.4509, 0.1858], ["Bi", "4a", 0, 0.0962, 0.6308], ["Bi", "4a", 0, 0.2257, 0.2647], ["Bi", "4a", 0, 0.2342, 0.995], ["Bi", "4a", 0, 0.414, 0.6277], ["Bi", "4a", 0, 0.429, 0.9027], ["Bi", "4a", 0, 0.4319, 0.364]], "relaxed_in": "r²SCAN+rVV10", "starting_structure": "a calculated one from the Alexandria database"}, "ground_state": {"method": "r²SCAN+rVV10", "program": "dft", "energy_above_hull_meV_per_atom": 61, "magnetic_order": "none"}, "notes_on_the_results": {"notes": ["By Löwdin's projections, Bi1's p orbital along the axis of Vzz holds 1.37 electrons, and the two across it 1.06 each on average; Bi5's p orbital along the axis of Vzz holds 0.99 electrons, and the two across it 1.30 each on average; Bi6's p orbital along the axis of Vzz holds 0.97 electrons, and the two across it 1.27 each on average. These counts move charge from anions to cations, so they compare only between sites with like neighbours, and to about 0.03 electron. In our tests such counts followed large changes of a gradient, but not always those of about 10%.", "At Ba1, Ba2, Ba3, Ba4, In1, In2, In3, In4 and In5, a coarser mesh of k-points may change the gradient by up to a quarter, or by 0.04 × 10²¹ V/m² where it is small.", "Where the asymmetry is near 1, Vzz's sign and axis say little."]}, "run_times": {"this_property": ["r²SCAN+rVV10 single point with electric field gradients, 2 runs (30 atoms, 800 eV cutoff): 8.8 min (81 k-points) and 12 min (120 k-points) on 16 vCPUs (Intel Xeon).", "r²SCAN+rVV10 single point (30 atoms, 120 k-points): 3.6 min on 16 vCPUs (Intel Xeon).", "Together these used 6.4 vCPU-hours."]}}